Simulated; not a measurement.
{"material": "amorphous SiO₂/largely crystalline HfO₂ with an oxide layer of 75% Dy and 25% Al", "family": "dipole layers between amorphous silica and largely crystalline hafnia", "design": {"dopant": "Dy", "codopant": "Al", "share": 25}, "added_cations_1e14_per_cm2": {"Al": 1.81, "Dy": 5.44}, "method": "Learned potentials made this structure. NEP89 quenched the two films, and PET-MAD relaxed them, and then, with every mass set to 25 u, melted the middle of the stack at 5000 K, held it at 3200 K for 4.5 ps, cooled it to 1400 K in 9 ps and then to 100 K, and relaxed it. r²SCAN in our DFT code at 500 eV (PAW, Γ point, dipole correction) then relaxed it for up to 12 steps, towards 0.12 eV/Å. Atoms tagged 0 stayed where the potentials put them, and those tagged 2 moved as one body. The undoped stacks' and crystalline oxides' values were calculated beforehand in our DFT code, with the same PAW files. A threshold shift is the vacuum step of a blank, which is the same stack with a layer of HfO₂, less this stack's. The learned potential is poor for open 4f shells, so it melted Y in place of Dy, and only the DFT relaxation tells the two apart. There Dy is trivalent, with its 4f electrons held in the core, so their levels are left out of the gap.", "check_against_measurements": "This method missed its check: for six elements, differences between mean shifts were 0.32 V off, where 0.25 was allowed and predicting no change gives 0.44. That supports a large change's direction, and not its size. The other quantities are unchecked. Measured with Al alone, in other stacks: +40 mV for each 10¹⁴/cm² (Suarez-Segovia et al., IEEE Electron Device Letters), and +0.12 V for 0.56 nm of its oxide (Zheng et al., IEEE Transactions on Electron Devices, 2022). Measured with Dy alone, in other stacks: about −0.25 V from a 1 nm cap, of which an unknown share reached the interface (Van Elshocht et al., Journal of Vacuum Science and Technology B 27, 209, 2009).", "limits": "There is no silicon channel, gate metal or fixed charge, and the layer was put at the interface by hand. The potentials have no explicit long-range electrostatics. PET-MAD's energies favour large dipoles more than r²SCAN's do, so it probably exaggerates differences between layers. The slab's free faces can set its gap. The melt's height is fixed by an assumed volume for each oxide, which the added thickness mostly repeats.", "note": "This is one small glass. Its step scatters from glass to glass by 0.6 to 1.2 V, depending on the layer, so only the mean of many is a prediction. A state's shares are as our DFT code divides it among the atoms, and another division would give other shares.", "caution": "Some of these results are doubtful; see the notes after them.", "zero_of_the_shifts": "The blank only adds HfO₂ to HfO₂, which should shift nothing, yet its vacuum step lies 0.26 ± 0.05 V from that of the stack with no layer, for an unknown cause. So the zero of these shifts is unsure by about that much, and those from the blank were mostly more negative than the measured ones.", "threshold_shift_of_all_cells_V": {"mean": -0.287, "standard_error": 0.082, "cells": 128, "mean_from_the_stack_with_no_layer": -0.023}, "r2SCAN": {"vacuum_step_hafnia_less_silica_eV": -0.636, "slab_gap_eV": 4.246, "highest_filled_state_shares": {"Si": 0.0, "O": 0.94, "Hf": 0.04, "Dy": 0.02, "Al": 0.0}, "lowest_empty_state_shares": {"Si": 0.0, "O": 0.41, "Hf": 0.58, "Dy": 0.01, "Al": 0.0}, "threshold_shift_V": -1.205, "largest_force_left_eV_per_angstrom": 0.082, "dopants": {"Al": {"effective_coordination_number": 3.96, "oxygen_bond_angstrom": 1.746, "share_of_its_oxygens_on_Si": 0.12, "share_of_its_oxygens_on_Hf": 0.75}, "Dy": {"effective_coordination_number": 5.25, "oxygen_bond_angstrom": 2.263, "share_of_its_oxygens_on_Si": 0.54, "share_of_its_oxygens_on_Hf": 0.58}}, "Si_O_Si_bridges": 42, "oxygens_on_one_Si": 12, "O_O_bonds": 0}, "structure_from_the_learned_potentials": {"cell_angstrom": [10.5, 10.5, 29.0], "elements": "Si O O O O Si Si O O O Si O Si O O Si Si O Si Si O O O O O O O Si O O Si O O O O O O O Si O Si Si O O Si O Si O O O O Si O O O O Si O O O Si O O Si O O Si O O Si Si Si O O O O Hf O O Hf Hf O O O O O Hf O O O O O Hf O O O Hf O O O O O O Hf O O Hf Hf Hf O O O O O Hf O O Hf Hf Hf O O Hf O O Hf O O O O Hf Hf O O Hf O Hf O Hf Hf O Hf Hf O Dy O O O O O Dy O Dy Al O O O Dy O O Al Dy Dy O", "tags": "11111010010010001101010101001101001111001001101010010010000111100101101111211121121112111212112221221111212212122111111222222121212211222212222211111111111111111111", "positions_angstrom": [[9.083, 0.722, 12.407], [5.566, 7.843, 12.363], [2.776, 6.652, 12.629], [9.039, 7.444, 13.295], [5.55, 9.436, 16.164], [1.683, 9.349, 5.941], [9.138, 6.951, 9.63], [3.358, 4.165, 8.536], [4.925, 0.256, 5.698], [8.854, 8.299, 10.578], [9.61, 0.079, 6.125], [5.833, 0.377, 8.165], [2.111, 1.312, 10.758], [0.012, 7.313, 8.817], [5.95, 8.423, 5.369], [5.747, 9.278, 8.435], [8.092, 2.133, 10.065], [1.013, 2.534, 10.762], [7.364, 8.308, 6.213], [6.182, 1.126, 12.192], [2.105, 6.207, 7.784], [9.083, 5.988, 10.933], [8.967, 1.576, 5.947], [9.841, 1.71, 13.42], [4.511, 8.769, 7.49], [5.621, 8.814, 9.933], [7.072, 8.589, 7.796], [4.584, 9.181, 5.895], [9.055, 1.046, 10.798], [2.48, 1.124, 12.308], [1.116, 0.447, 8.246], [3.972, 1.134, 16.652], [8.209, 4.13, 6.637], [3.106, 8.949, 5.218], [8.012, 4.499, 12.917], [2.677, 4.202, 11.942], [6.625, 1.921, 10.808], [5.134, 10.461, 11.864], [8.014, 2.541, 6.869], [8.266, 6.064, 8.538], [9.683, 8.27, 12.024], [0.682, 6.831, 7.412], [0.907, 7.991, 6.334], [0.712, 7.85, 11.603], [4.931, 8.929, 11.391], [1.533, 2.036, 8.231], [9.424, 0.831, 16.529], [8.243, 2.182, 8.441], [1.326, 5.077, 9.96], [2.145, 10.183, 7.253], [6.48, 2.259, 6.461], [2.212, 8.097, 12.131], [10.131, 0.107, 7.682], [10.202, 5.732, 6.756], [0.044, 4.406, 12.243], [7.892, 6.78, 6.044], [8.597, 5.654, 6.988], [3.987, 2.076, 7.271], [8.492, 9.428, 5.805], [2.17, 8.9, 13.526], [1.208, 4.045, 11.199], [3.719, 6.035, 10.254], [8.647, 3.577, 10.493], [5.31, 1.259, 6.902], [0.48, 10.253, 5.247], [3.412, 1.892, 9.92], [3.064, 2.584, 8.469], [1.404, 0.122, 9.844], [4.91, 5.012, 12.672], [2.675, 5.5, 9.104], [3.671, 5.574, 11.836], [9.018, 4.571, 11.68], [2.183, 2.137, 14.865], [7.533, 0.475, 12.818], [2.004, 9.42, 21.969], [9.918, 9.814, 12.572], [8.985, 1.305, 19.722], [2.684, 7.58, 17.907], [9.002, 9.42, 21.967], [3.996, 9.724, 17.441], [1.883, 6.549, 19.526], [3.754, 9.093, 23.781], [5.114, 8.603, 18.783], [2.594, 9.349, 15.994], [7.548, 2.667, 19.361], [1.999, 1.447, 21.767], [3.654, 5.69, 16.964], [0.285, 5.404, 20.141], [5.532, 1.966, 13.447], [5.503, 4.168, 21.967], [10.484, 2.657, 19.391], [9.004, 4.171, 21.971], [5.61, 6.9, 19.644], [3.761, 0.689, 19.964], [3.752, 1.4, 23.721], [0.252, 6.653, 23.732], [3.754, 0.032, 22.251], [6.049, 0.586, 17.967], [7.253, 6.651, 23.727], [2.004, 4.171, 21.966], [1.934, 10.18, 18.281], [7.278, 0.209, 20.205], [5.122, 3.255, 18.804], [5.653, 1.542, 19.625], [0.256, 3.842, 23.78], [5.489, 5.836, 17.855], [5.503, 7.947, 23.357], [0.252, 0.034, 22.252], [6.801, 4.144, 18.208], [7.252, 3.842, 23.782], [9.844, 2.415, 16.623], [0.252, 9.095, 23.78], [9.001, 1.448, 21.77], [7.14, 5.43, 20.094], [9.478, 6.764, 15.353], [0.198, 7.702, 18.961], [3.774, 5.949, 20.059], [9.032, 6.479, 19.582], [0.197, 3.934, 17.829], [9.002, 7.948, 23.358], [9.004, 6.699, 21.773], [3.754, 6.651, 23.729], [5.502, 2.696, 23.357], [5.5, 1.446, 21.771], [0.252, 1.401, 23.724], [1.803, 1.249, 19.488], [7.251, 9.093, 23.782], [7.552, 7.778, 19.283], [5.501, 6.694, 21.774], [0.22, 0.216, 20.21], [9.003, 2.696, 23.356], [2.002, 7.948, 23.361], [10.157, 4.908, 15.861], [1.848, 5.181, 17.952], [0.253, 5.286, 22.258], [5.504, 9.418, 21.965], [3.754, 5.285, 22.256], [7.254, 1.4, 23.728], [0.828, 8.766, 17.244], [7.254, 5.283, 22.255], [2.002, 6.699, 21.776], [2.003, 2.696, 23.353], [7.254, 0.034, 22.254], [3.753, 3.842, 23.781], [3.66, 3.053, 13.607], [9.17, 8.082, 16.763], [8.904, 4.988, 18.217], [7.684, 5.871, 15.183], [1.896, 2.553, 17.863], [3.306, 8.75, 11.149], [6.001, 1.166, 15.802], [9.064, 0.195, 17.994], [7.233, 9.225, 17.713], [2.544, 7.931, 14.989], [8.104, 0.739, 15.637], [0.144, 10.401, 15.992], [3.714, 3.949, 15.905], [8.623, 3.582, 15.023], [0.934, 7.457, 15.57], [6.94, 3.269, 16.395], [2.891, 2.452, 16.455], [1.2, 0.423, 14.073], [6.703, 6.299, 13.345], [3.748, 6.742, 15.355]]}, "structure_after_r2SCAN": {"cell_angstrom": [10.5, 10.5, 29.0], "elements": "Si O O O O Si Si O O O Si O Si O O Si Si O Si Si O O O O O O O Si O O Si O O O O O O O Si O Si Si O O Si O Si O O O O Si O O O O Si O O O Si O O Si O O Si O O Si Si Si O O O O Hf O O Hf Hf O O O O O Hf O O O O O Hf O O O Hf O O O O O O Hf O O Hf Hf Hf O O O O O Hf O O Hf Hf Hf O O Hf O O Hf O O O O Hf Hf O O Hf O Hf O Hf Hf O Hf Hf O Dy O O O O O Dy O Dy Al O O O Dy O O Al Dy Dy O", "tags": "11111010010010001101010101001101001111001001101010010010000111100101101111211121121112111212112221221111212212122111111222222121212211222212222211111111111111111111", "positions_angstrom": [[9.052, 0.784, 12.404], [5.492, 7.935, 12.37], [2.71, 6.714, 12.513], [9.013, 7.508, 13.212], [5.529, 9.562, 15.983], [1.683, 9.349, 5.941], [9.123, 6.985, 9.613], [3.358, 4.165, 8.536], [4.925, 0.256, 5.698], [8.814, 8.35, 10.52], [9.61, 0.079, 6.125], [5.833, 0.377, 8.165], [2.121, 1.334, 10.745], [0.012, 7.313, 8.817], [5.95, 8.423, 5.369], [5.747, 9.278, 8.435], [8.11, 2.185, 10.051], [1.034, 2.569, 10.744], [7.364, 8.308, 6.213], [6.152, 1.202, 12.107], [2.105, 6.207, 7.784], [9.072, 6.044, 10.923], [8.967, 1.576, 5.947], [9.806, 1.788, 13.397], [4.511, 8.769, 7.49], [5.647, 8.799, 9.925], [7.072, 8.589, 7.796], [4.584, 9.181, 5.895], [9.052, 1.098, 10.793], [2.5, 1.157, 12.279], [1.116, 0.447, 8.246], [3.957, 1.279, 16.414], [8.209, 4.13, 6.637], [3.106, 8.949, 5.218], [7.971, 4.517, 12.812], [2.695, 4.264, 11.899], [6.629, 2.021, 10.757], [5.112, 10.54, 11.747], [8.014, 2.541, 6.869], [8.266, 6.064, 8.538], [9.66, 8.351, 11.959], [0.682, 6.831, 7.412], [0.907, 7.991, 6.334], [0.675, 7.935, 11.506], [4.9, 8.991, 11.349], [1.533, 2.036, 8.231], [9.395, 0.933, 16.394], [8.243, 2.182, 8.441], [1.32, 5.102, 9.948], [2.145, 10.183, 7.253], [6.48, 2.259, 6.461], [2.181, 8.17, 12.016], [10.131, 0.107, 7.682], [10.202, 5.732, 6.756], [0.039, 4.45, 12.219], [7.892, 6.78, 6.044], [8.597, 5.654, 6.988], [3.987, 2.076, 7.271], [8.492, 9.428, 5.805], [2.156, 8.994, 13.389], [1.216, 4.076, 11.193], [3.745, 6.069, 10.2], [8.71, 3.628, 10.412], [5.31, 1.259, 6.902], [0.48, 10.253, 5.247], [3.427, 1.89, 9.903], [3.064, 2.584, 8.469], [1.397, 0.139, 9.841], [4.912, 5.122, 12.631], [2.675, 5.5, 9.104], [3.669, 5.653, 11.789], [9.024, 4.608, 11.624], [2.108, 2.323, 14.76], [7.485, 0.542, 12.762], [1.999, 9.571, 21.738], [9.878, 9.876, 12.546], [8.974, 1.464, 19.513], [2.683, 7.728, 17.715], [8.998, 9.571, 21.737], [3.996, 9.888, 17.274], [1.88, 6.689, 19.327], [3.749, 9.245, 23.551], [5.111, 8.738, 18.584], [2.57, 9.52, 15.809], [7.539, 2.819, 19.117], [1.995, 1.599, 21.537], [3.661, 5.835, 16.808], [0.273, 5.531, 19.892], [5.496, 2.057, 13.335], [5.498, 4.32, 21.737], [10.483, 2.808, 19.235], [8.999, 4.323, 21.74], [5.623, 7.035, 19.433], [3.764, 0.832, 19.73], [3.748, 1.552, 23.491], [0.247, 6.804, 23.502], [3.75, 0.184, 22.02], [5.979, 0.721, 17.767], [7.248, 6.803, 23.496], [1.999, 4.323, 21.735], [1.93, 10.332, 18.092], [7.264, 0.366, 19.973], [5.109, 3.422, 18.556], [5.647, 1.718, 19.406], [0.251, 3.993, 23.55], [5.523, 5.998, 17.63], [5.498, 8.099, 23.127], [0.247, 0.186, 22.021], [6.796, 4.288, 17.959], [7.247, 3.994, 23.552], [9.805, 2.511, 16.519], [0.247, 9.247, 23.55], [8.996, 1.6, 21.54], [7.144, 5.567, 19.864], [9.478, 6.851, 15.261], [0.217, 7.871, 18.822], [3.775, 6.077, 19.82], [9.022, 6.646, 19.347], [0.2, 4.089, 17.691], [8.998, 8.1, 23.128], [8.999, 6.851, 21.543], [3.75, 6.803, 23.499], [5.498, 2.848, 23.126], [5.496, 1.598, 21.54], [0.248, 1.553, 23.493], [1.792, 1.393, 19.301], [7.246, 9.244, 23.551], [7.532, 7.935, 19.13], [5.496, 6.846, 21.543], [0.205, 0.358, 19.99], [8.998, 2.848, 23.126], [1.997, 8.1, 23.131], [10.2, 4.998, 15.695], [1.849, 5.327, 17.752], [0.249, 5.438, 22.028], [5.499, 9.57, 21.735], [3.749, 5.437, 22.026], [7.249, 1.552, 23.498], [0.806, 8.91, 17.106], [7.249, 5.435, 22.025], [1.997, 6.851, 21.546], [1.998, 2.848, 23.123], [7.25, 0.186, 22.024], [3.748, 3.994, 23.551], [3.676, 3.199, 13.584], [9.146, 8.151, 16.681], [8.894, 5.157, 17.982], [7.698, 5.938, 15.073], [1.901, 2.712, 17.714], [3.29, 8.8, 11.033], [5.999, 1.269, 15.59], [9.049, 0.279, 17.848], [7.201, 9.38, 17.558], [2.524, 8.063, 14.864], [8.079, 0.769, 15.516], [0.113, 10.506, 15.867], [3.738, 4.083, 15.751], [8.669, 3.662, 14.877], [0.911, 7.599, 15.432], [6.947, 3.351, 16.179], [2.888, 2.608, 16.32], [1.25, 0.509, 14.032], [6.731, 6.376, 13.246], [3.716, 6.863, 15.195]]}, "notes_on_the_results": {"known_limit": "Where our DFT code holds a lanthanide's 4f shell in the core, it uses pslibrary's PAW files with an added f projector. That projector was set by agreement with VASP, so a repeat in VASP isn't wholly independent. "}, "run_times": ["melt and quench of 2 cells with the learned potential PET-MAD, 64 runs (164 atoms): 2,226 to 5,604 s each on 4 vCPUs (AMD EPYC, Intel Xeon).", "r²SCAN relaxation in our DFT code, 128 runs (164 atoms): 126 to 999 s each on 16 vCPUs (AMD EPYC, Intel Xeon).", "HSE06 single point in our DFT code, 4 runs (164 atoms): 630 to 1,630 s each on 16 vCPUs (AMD EPYC, Intel Xeon)."]}